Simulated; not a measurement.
{"formula": "MgFeRh2", "space_group": "P4/mmm", "property": "magnetic ground state among collinear orders", "method": {"name": "r²SCAN", "program": "dft", "known_error": "On metals of V to Ni other than oxides and halides in our tests, it told rightly whether a magnet has a net moment or is an antiferromagnet in 82 of 96, made strong magnets' net moments 14% too large on average, and gave moments to 13 of 22 that have no magnetic order. Its competing phases and elements may have used one too. Put on one zero, their energies agreed within 0.13 meV per atom in nine of ten, but about one magnetic run in fifty ended in another state."}, "notes": ["The moments are spins alone, and a site's is that within a sphere whose radius is about 0.4 of its atom's shortest bond.", "The polarisation is averaged over about 0.1 eV.", "Moments that are too large can reverse the polarisation's sign, as they do in iron.", "In our tests r²SCAN made most magnetic metals' net moments too large, a few by over half. A weak moment can be several times too large, and even a large one may not be real."], "caution": "Some of these results are doubtful; see the notes after them.", "structure": {"cell": {"a": 3.023, "c": 6.15}, "sites": [["Mg", "1a", 0, 0, 0], ["Fe", "1b", 0, 0, 0.5], ["Rh", "2h", 0.5, 0.5, 0.2662]], "relaxed_in": "r²SCAN", "starting_structure": "a calculated one from the Open Quantum Materials Database"}, "values": {"magnetic_order": "ferromagnetic", "kind_of_order_is_decided_in_this_method": true, "net_moment_μB_per_formula_unit": 4.52, "magnetisation_T": 0.94, "site_moments_μB": {"Mg": -0.04, "Fe": 3.43, "Rh": 0.68}, "spin_polarisation_at_fermi_level_percent": 2, "list_of_orders": [{"order": "parallel spins", "energy_meV_per_magnetic_atom": 0}, {"order": "spins opposed in none of the Fe–Fe pairs at 3.02 Å and half at 6.15 Å", "energy_meV_per_magnetic_atom": 31}, {"order": "spins opposed in none of the Fe–Fe pairs at 3.02 Å and all at 6.15 Å", "energy_meV_per_magnetic_atom": 91}, {"order": "spins opposed in 1/4 of the Fe–Fe pairs at 3.02 Å and none at 6.15 Å", "energy_meV_per_magnetic_atom": 142}, {"order": "spins opposed in all of the Fe–Fe pairs at 3.02 Å and none at 6.15 Å", "energy_meV_per_magnetic_atom": 267}]}, "ground_state": {"method": "r²SCAN", "program": "dft", "energy_above_hull_meV_per_atom": 0}, "notes_on_the_results": {"notes": ["By their coarse meshes of k-points, the list's energies can be several meV off.", "This is the lowest state found from 11 collinear starts. The list's distances and energies, per Fe, are from rougher runs with fewer k-points, on the structure relaxed from parallel spins. With the two compared states relaxed and with the full k-points, the best other state lies 29 meV per Fe higher. The best other state turns over less often than the simplest orders do, as with two layers up and two down, or unevenly, as with one spin in four. Against parallel spins, the lowest of the simplest lies at +85 meV per Fe with the full k-points. The list leaves out further states, from +200 up."]}}